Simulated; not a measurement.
{"reaction": "[NbO(OH)₃(H₂O)₂] + NO₃⁻ + H⁺ ⇌ [NbO(NO₃)(OH)₂(H₂O)₂] + H₂O", "what": "Exchange of hydroxide, oxide or water for NO₃⁻, and a proton, to give Nb(V) with 1 × nitrate, at a net charge of 0", "ligand": {"name": "nitrate", "as_a_neutral_molecule": "HNO₃", "SMILES_without_its_movable_protons,_and_with_its_donors_numbered": "[O-:1][N+]([O-:2])=[O:3]"}, "about": "An equilibrium in water at 25 °C and infinite dilution, of the sort that decides what wet etches, cleans and polishes dissolve and keep in solution. A complex here has one central atom, and is given in its lowest form found, with whatever number of bound waters that has. Ions and ligands are crossed to fill series, so many of these species would really precipitate, polymerise or react further, or form too slowly to be seen, and none of that is considered.", "series": ["Exchange of hydroxide, oxide or water for NO₃⁻, and a proton, to give M(V) with 1 × nitrate, at a net charge of 0", "Exchange of hydroxide, oxide or water for L, with a charge of −1, and a proton, to give Nb(V) with 1 × L, at a net charge of 0", "Exchange of hydroxide, oxide or water for NO₃⁻, and a proton, to give Nb(V) with n × nitrate, at a net charge of 0", "Exchange of hydroxide, oxide or water for NO₃⁻, and a proton, to give Nb(V) with 1 × nitrate, at a net charge of q"], "method": {"solvent": "There are two models of the water, both inside a continuum. The fuller one gives each solute 12 explicit outer waters, beyond any that are bound to its centre. The other has no outer waters. The continuum has no hydrogen bonds, and hydrates small or highly charged ions too weakly, so without outer waters a reaction that neutralises charge is often too favourable by many powers of ten.", "structures": "The learned potential OrbMol-v2, with a cheap continuum and corrections from DFT, searched the number of bound waters, the donors, the protons' places, the shape and the conformation. The lowest forms were then relaxed in B3LYP-D4 by PySCF, in C-PCM water with SMD's radii, with def2-SVP on H to F, def2-TZVP on heavier atoms (less the main groups' f functions), and diffuse functions on N, chalcogens and halogens. They were ranked by their free energy in ωB97M-V, the main method, less 8 kJ/mol for each bound water, which is our estimate of its gain from outer waters. The lowest was given outer waters, as were any close second and any likely form with one or two more bound waters, which may last only among outer ones. The lowest of those was then taken, by that method and the potential's vibrations, or by DFT's own where those were in doubt. It's used in every method. The model with no outer waters uses the form from which that cluster was begun, which needn't be its own lowest. Except under its clusters, a species is described below as it is with no outer waters.", "outer_waters": "The learned potential searched about 250 arrangements of the outer waters on that form, and B3LYP-D4 relaxed the whole of the likeliest cluster in which the solute keeps its protons and ligands. Its vibrations are from one-sided differences of DFT's forces, less the potential's estimate of their anharmonic error. A solute X has the chemical potential of X(H₂O)₁₂, less that of (H₂O)₁₂ at a twelfth of the liquid's concentration. One minimum so stands for the liquid's many arrangements. Bound waters may come off as it relaxes, which leaves more than 12 outer ones, and those further ones are subtracted at water's own chemical potential. The solute's conformation isn't searched again among the waters, so it may keep an inner hydrogen bond that they would really open. A free ligand, or an ion with only water's ligands, usually has the mean of two or three independent searches. Any CCSD(T) value with outer waters is ωB97M-V's, plus what CCSD(T) changes in the reaction without them, in which each proton is for this counted as H₃O⁺ less H₂O. There is none if a species has another form among the waters.", "free_energies": "All methods share the terms for nuclear motion: a rigid rotor with B3LYP-D4's unscaled harmonic vibrations, from differences of its forces, with Grimme's free-rotor entropy for modes under about 100 cm⁻¹. Small imaginary wavenumbers, which waters' nearly free turns often give, count as real. The terms include the spin's multiplicity and the symmetry number, which for a complex and its clusters is that of its donors on the nearest ideal polyhedron, halved if it's chiral and its ligand isn't. A linear complex has the whole molecule's, if that is larger. Other forms, conformers and orbital degeneracy aren't counted. Solutes are at 1 mol/L, and water is the pure liquid.", "stand_ins": "So it searched again, with a closed-shell element standing in for the centre, for the outer waters of [NbO(OH)₃(H₂O)₂], and for the outer waters of [NbO(NO₃)(OH)₂(H₂O)₂]. DFT relaxed both results with the real element, and the second was taken if it was clearly lower or a new form.", "energies": "Final energies are single points by PySCF, in the def2-TZVPD basis with density fitting, in SMD's continuum of water at 25 °C, with SMD18's radii for Br and I and at least 2 Å for each metal. Elements past Kr have def2's scalar-relativistic core potentials, and there is no other relativity, no spin–orbit coupling and no counterpoise correction. The second continuum is C-PCM, with 1.2 times the van der Waals radii (1.32 Å for H, and at least 2.4 Å for metals) and no surface tensions. The values in a vacuum are on the same structures. There most ions with two or more negative charges don't bind their last electrons, which only the basis holds in. CCSD(T) is a composite estimate of its basis limit in a vacuum, with ωB97M-V's solvation energy added: Hartree–Fock in quadruple zeta, MP2's correlation extrapolated from triple and quadruple zeta (both by PySCF), and Psi4's DLPNO-CCSD(T) less its local MP2 in triple zeta, with its normal cut-offs, but for a tight one on pairs and looser ones on triples. The bases are jun-cc-pV(n+d)Z for H, B to F and Al to Cl, cc-pwCVnZ for the d block, and aug-cc-pwCVnZ less its highest diffuse shell for the heavier p block, with core potentials from Cu on. The d block's outer cores and the heavier p block's d shells are correlated, and other cores are frozen. On 14 small reactions of ours, the local approximation was 0.014 eV (0.6% of their mean size) from canonical CCSD(T) on average, and at most 0.04 eV (3%), and bound every complex a little too weakly. The local approximation can err more for a metal's oxo ions than for other species. On seven such reactions it was within 0.04 eV of canonical CCSD(T) for four, and off by 1.0, 2.2 and 2.3 powers of ten for the rest, the last being for HMnO₄'s pKa with no outer waters, which it puts at −2.0 against the canonical −4.3 (about 50% off).", "water": "With outer waters, a water molecule's chemical potential is the step from (H₂O)₁₂ to (H₂O)₁₃, by the means of about 16 searches of each. Without them, it's that of one molecule in the continuum, at 55.34 mol/L.", "protons": "With outer waters, the proton's chemical potential is calculated, as the step from (H₂O)₁₂ to H⁺(H₂O)₁₂. Without them it isn't calculated: its hydration free energy is −1112.5 kJ/mol, which Tissandier and colleagues derived from measurements (as given by Kelly, Cramer and Truhlar, J. Phys. Chem. B 111, 408).", "properties": "Charges, spins and Wiberg's bond orders are of ωB97M-V's orbitals in SMD, in intrinsic atomic orbitals that are built on the free atoms' Hartree–Fock orbitals. The frontier levels are that calculation's too, where the lowest empty one is often a diffuse state, and the dipole is about the centre of mass.", "tests": "Of 464 species that were searched again with twice the starts, 13 came out over 14 kJ/mol lower with outer waters, which is 2.5 powers of ten in a constant, and 13 as much higher. The largest fall was 25 kJ/mol. Of 925 searches of outer waters on ions that had several, 1 ended over 25 kJ/mol above their middle one, or the lower of two. Such a stray is left out, but wouldn't be noticed in a complex with a ligand, which nearly always has only one. In 189 reactions with no outer waters, ωB97M-V/def2-QZVPPD was 2.9 kJ/mol from the main method on average (4.2% of their free energies' mean size). In 189 reactions with no outer waters, ωB97M-V by Psi4 was 0.9 kJ/mol from the main method on average (1.3% of their free energies' mean size).", "runs": "The runs below include those on rival forms, whose warnings needn't apply to the forms that are used."}, "results": [{"model": "with 12 outer waters", "equation": "[NbO(OH)₃(H₂O)₂] + NO₃⁻ + H⁺ ⇌ [NbO(NO₃)(OH)₂(H₂O)₂] + H₂O", "known_error": "We found too few measured constants of this sort to check it. As a rough guide, this is the check of our binding constants. Against 553 binding constants that were measured, or follow from measured constants, ωB97M-V's values with 12 outer waters were 2.5 powers of ten off on average (50% of their mean size), with a mean error of +1.8.", "scatter": "Independent searches of one solute's outer waters scatter by about 6 kJ/mol, which here is a standard deviation of about 1.4 in the value.", "log₁₀ K of exchange": {"ωB97M-V": 2.3, "PBE0-D3(BJ)": 2.6, "r²SCAN-D4": 1.1, "CCSD(T)": 2.8}, "agreement": "The 4 methods agree in sign, and span 1.7, or 74% of ωB97M-V's value. They share the structures and the model of the water, whose errors aren't in that spread."}, {"model": "with no outer waters", "equation": "[NbO(OH)₃(H₂O)₂] + NO₃⁻ + H⁺ ⇌ [NbO(NO₃)(OH)₂(H₂O)₂] + H₂O", "known_error": "We found too few measured constants of this sort to check it. As a rough guide, this is the check of our binding constants. Against 553 binding constants that were measured, or follow from measured constants, ωB97M-V's values with no outer waters were 9.3 powers of ten off on average (185% of their mean size), with a mean error of +9.3.", "log₁₀ K of exchange": {"ωB97M-V": -0.1, "PBE0-D3(BJ)": 2.4, "r²SCAN-D4": 1.5, "LC-ωPBE-D3(BJ)": 2.3, "CCSD(T)": 2.0}, "agreement": "The 5 methods differ in sign, and span 2.5. They share the structures and the model of the water, whose errors aren't in that spread.", "in_another_continuum": {"ωB97M-V in C-PCM": -0.5}}], "free_energy's_parts_kJ_per_mol": {"ωB97M-V energy in a vacuum": -1432.7, "ωB97M-V SMD solvation": 257.4, "the protons' cited hydration": 1112.5, "B3LYP-D4 nuclear motion, with spin and symmetry": 63.2, "total with no outer waters": 0.4, "ωB97M-V change to the model with outer waters": -13.5, "total with 12 outer waters": -13.1}, "species": [{"species": "[NbO(OH)₃(H₂O)₂]", "spin": "singlet", "coordination_number": 6, "shape": "distorted octahedral", "opposite_each_other": ["H₂O and O", "H₂O and OH"], "bonds_to_the_centre": [{"donor": "O", "B3LYP-D4_lengths_Å": [1.738], "ωB97M-V_bond_orders": [1.81]}, {"donor": "OH", "B3LYP-D4_lengths_Å": [1.953, 1.971, 1.981], "ωB97M-V_bond_orders": [0.82, 0.78, 0.74]}, {"donor": "H₂O", "B3LYP-D4_lengths_Å": [2.306, 2.452], "ωB97M-V_bond_orders": [0.26, 0.17]}], "ωB97M-V_charges_e": {"Nb": 1.81, "OH, on average": -0.46, "O": -0.71, "H₂O, on average": 0.14}, "most_positive_proton": {"on": "O", "ωB97M-V_charge_e": 0.436, "B3LYP-D4_bond_length_Å": 0.971}, "ωB97M-V_levels_eV": {"highest filled": -10.739, "lowest empty": 0.61}, "ωB97M-V_dipole_D": 14.26, "ωB97M-V_SMD_solvation_energy_kJ_per_mol": -180.0, "CCSD_T1_diagnostic": 0.0206, "B3LYP-D4_zero_point_energy_kJ_per_mol": 235.9, "symmetry_number": 1, "searched": {"relaxations by the learned potential": 264, "constitutions ranked by DFT": 18, "forms that DFT began to relax": 6}, "other_forms": [{"form": "[NbO(OH)₃(H₂O)]", "spin": "singlet", "shape": "trigonal bipyramidal", "donors": {"O": 1, "OH": 3, "H₂O": 1}, "free_energy_above_it_with_no_outer_waters_kJ_per_mol": {"ωB97M-V": -0.7, "PBE0-D3(BJ)": -6.0, "r²SCAN-D4": 1.4, "LC-ωPBE-D3(BJ)": -3.2}}, {"form": "[NbO(OH)₃]", "spin": "singlet", "shape": "tetrahedral", "donors": {"OH": 3, "O": 1}, "free_energy_above_it_with_no_outer_waters_kJ_per_mol": {"ωB97M-V": -1.9, "PBE0-D3(BJ)": -12.2, "r²SCAN-D4": 1.2, "LC-ωPBE-D3(BJ)": -9.0}}], "forms_compared_with_outer_waters": {"about": "Each is from its own search, and as DFT left it. Their free energies are by ωB97M-V and the learned potential's vibrations, and are unsure by about 10 kJ/mol. ", "forms": [{"form": "[NbO(OH)₃(H₂O)₂]", "spin": "singlet", "shape": "octahedral", "donors": {"OH": 3, "O": 1, "H₂O": 2}, "free_energy_kJ_per_mol": 0}, {"form": "[NbO(OH)₃(H₂O)]", "spin": "singlet", "shape": "trigonal bipyramidal", "donors": {"OH": 3, "O": 1, "H₂O": 1}, "free_energy_kJ_per_mol": 29}]}, "its_clusters_with_outer_waters": [{"hydrogen_bonds_given_to_the_outer_waters": 7, "hydrogen_bonds_taken_from_them": 5, "ωB97M-V_charge_on_them_e": 0.13, "B3LYP-D4_bonds_to_the_centre_Å": {"O": [1.759], "OH": [1.932, 1.984, 1.989], "H₂O": [2.206, 2.498]}, "ωB97M-V_chemical_potential_less_that_with_no_outer_waters_kJ_per_mol": -8.4}, {"hydrogen_bonds_given_to_the_outer_waters": 7, "hydrogen_bonds_taken_from_them": 6, "ωB97M-V_charge_on_them_e": 0.07, "B3LYP-D4_bonds_to_the_centre_Å": {"O": [1.76], "OH": [1.939, 1.961, 2.013], "H₂O": [2.227, 2.421]}, "ωB97M-V_chemical_potential_less_that_with_no_outer_waters_kJ_per_mol": 0.2}]}, {"species": "NO₃⁻", "spin": "singlet", "ωB97M-V_most_negative_donor's_charge_e": -0.6, "ωB97M-V_levels_eV": {"highest filled": -9.76, "lowest empty": 1.329}, "ωB97M-V_dipole_D": 0.0, "ωB97M-V_SMD_solvation_energy_kJ_per_mol": -255.6, "CCSD_T1_diagnostic": 0.0188, "B3LYP-D4_zero_point_energy_kJ_per_mol": 36.6, "symmetry_number": 6, "searched": {"relaxations by the learned potential": 132, "constitutions ranked by DFT": 1, "forms that DFT began to relax": 1}, "its_clusters_with_outer_waters": [{"hydrogen_bonds_given_to_the_outer_waters": 0, "hydrogen_bonds_taken_from_them": 5, "ωB97M-V_charge_on_them_e": -0.22, "ωB97M-V_chemical_potential_less_that_with_no_outer_waters_kJ_per_mol": 8.0}, {"hydrogen_bonds_given_to_the_outer_waters": 0, "hydrogen_bonds_taken_from_them": 5, "ωB97M-V_charge_on_them_e": -0.22, "ωB97M-V_chemical_potential_less_that_with_no_outer_waters_kJ_per_mol": 6.3}, {"hydrogen_bonds_given_to_the_outer_waters": 0, "hydrogen_bonds_taken_from_them": 6, "ωB97M-V_charge_on_them_e": -0.24, "ωB97M-V_chemical_potential_less_that_with_no_outer_waters_kJ_per_mol": 8.5}]}, {"species": "[NbO(NO₃)(OH)₂(H₂O)₂]", "spin": "singlet", "coordination_number": 6, "shape": "distorted octahedral", "opposite_each_other": ["H₂O and OH", "H₂O and OH", "O and O of NO₃"], "bonds_to_the_centre": [{"donor": "O of NO₃", "B3LYP-D4_lengths_Å": [2.399], "ωB97M-V_bond_orders": [0.2]}, {"donor": "O", "B3LYP-D4_lengths_Å": [1.719], "ωB97M-V_bond_orders": [1.91]}, {"donor": "OH", "B3LYP-D4_lengths_Å": [1.919, 1.921], "ωB97M-V_bond_orders": [0.91, 0.91]}, {"donor": "H₂O", "B3LYP-D4_lengths_Å": [2.222, 2.263], "ωB97M-V_bond_orders": [0.32, 0.29]}], "ωB97M-V_charges_e": {"Nb": 1.83, "NO₃": -0.76, "OH, on average": -0.38, "H₂O, on average": 0.16, "O": -0.64}, "most_positive_proton": {"on": "O", "ωB97M-V_charge_e": 0.445, "B3LYP-D4_bond_length_Å": 0.972}, "ωB97M-V_levels_eV": {"highest filled": -10.614, "lowest empty": 0.508}, "ωB97M-V_dipole_D": 8.32, "ωB97M-V_SMD_solvation_energy_kJ_per_mol": -147.4, "CCSD_T1_diagnostic": 0.0207, "B3LYP-D4_zero_point_energy_kJ_per_mol": 246.3, "symmetry_number": 1, "searched": {"relaxations by the learned potential": 528, "constitutions ranked by DFT": 61, "forms that DFT began to relax": 14}, "other_forms": [{"form": "[NbO(NO₃)(OH)₂(H₂O)]", "spin": "singlet", "shape": "octahedral", "donors": {"O of NO₃": 2, "OH": 2, "H₂O": 1, "O": 1}, "free_energy_above_it_with_no_outer_waters_kJ_per_mol": {"ωB97M-V": -0.3, "PBE0-D3(BJ)": 0.3, "r²SCAN-D4": 0.5, "LC-ωPBE-D3(BJ)": -1.5}}, {"form": "[NbO(NO₃)(OH)₂(H₂O)₂]", "spin": "singlet", "shape": "pentagonal bipyramidal", "donors": {"O of NO₃": 2, "O": 1, "OH": 2, "H₂O": 2}, "free_energy_above_it_with_no_outer_waters_kJ_per_mol": {"ωB97M-V": 14.4, "PBE0-D3(BJ)": 18.9, "r²SCAN-D4": 9.9, "LC-ωPBE-D3(BJ)": 18.1}}], "B3LYP-D4_harmonic_wavenumbers_cm⁻¹": "6i 50 66 100 118 136 152 160 178 185 209 220 235 243 306 315 334 356 397 438 532 559 601 633 650 660 727 755 821 920 955 1113 1328 1459 1572 1596 3212 3730 3777 3784 3789 3804", "B3LYP-D4_atoms_Å": "Nb 0.000 0.000 0.000; O -0.531 4.315 -1.258; N -0.829 3.123 -1.179; O -0.104 2.347 -0.486; O -1.837 2.669 -1.769; O 1.220 0.639 1.340; O 1.092 -0.041 -1.578; O -1.609 0.698 1.431; O -0.232 -1.664 0.364; O -1.856 0.091 -1.219; H 1.445 0.129 2.135; H 1.279 -0.866 -2.054; H -2.533 0.625 1.136; H -1.509 1.593 1.797; H -1.891 -0.510 -1.982; H -1.997 1.019 -1.556", "forms_compared_with_outer_waters": {"about": "Each is from its own search, and as DFT left it. Their free energies are by ωB97M-V and the learned potential's vibrations, and are unsure by about 10 kJ/mol. ", "forms": [{"form": "[NbO(NO₃)(OH)₂(H₂O)₂]", "spin": "singlet", "shape": "octahedral", "donors": {"O of NO₃": 1, "OH": 2, "H₂O": 2, "O": 1}, "free_energy_kJ_per_mol": 0}, {"form": "[NbO(NO₃)(OH)₂(H₂O)₂]", "spin": "singlet", "shape": "pentagonal bipyramidal", "donors": {"O of NO₃": 2, "O": 1, "OH": 2, "H₂O": 2}, "free_energy_kJ_per_mol": 7}]}, "its_clusters_with_outer_waters": [{"hydrogen_bonds_given_to_the_outer_waters": 5, "hydrogen_bonds_taken_from_them": 3, "ωB97M-V_charge_on_them_e": 0.29, "B3LYP-D4_bonds_to_the_centre_Å": {"O of NO₃": [2.382], "O": [1.746], "OH": [1.893, 1.914], "H₂O": [2.207, 2.222]}, "ωB97M-V_chemical_potential_less_that_with_no_outer_waters_kJ_per_mol": -12.0}], "the_first_cluster's_B3LYP-D4_atoms_Å": "Nb 0.000 0.000 0.000; O -1.186 4.264 -0.753; N -1.265 3.039 -0.933; O -0.325 2.304 -0.512; O -2.242 2.538 -1.518; O 1.453 0.701 0.991; O 0.713 -0.122 -1.772; O -1.356 0.663 1.610; O -0.070 -1.678 0.477; O -2.042 -0.090 -0.870; H 1.773 0.303 1.859; H 0.633 -0.982 -2.262; H -2.143 0.065 1.770; H -0.941 0.856 2.499; H -2.211 -0.851 -1.497; H -2.295 0.758 -1.299; O 2.100 -0.270 3.360; H 1.998 -1.251 3.415; H 1.291 0.118 3.758; O 1.079 -4.056 1.088; H 0.676 -3.181 0.875; H 0.297 -4.647 1.212; O 0.310 -2.547 -2.939; H 0.800 -3.268 -2.457; H 0.557 -2.638 -3.872; O -2.333 -2.296 -2.306; H -1.409 -2.466 -2.621; H -2.900 -2.329 -3.091; O 0.643 3.748 3.685; H 0.674 4.124 2.770; H 0.115 4.378 4.199; O -2.418 -3.104 0.409; H -2.628 -3.003 -0.542; H -1.549 -2.644 0.478; O -1.287 -5.505 1.185; H -1.627 -5.736 2.062; H -1.811 -4.715 0.907; O -0.191 1.200 3.942; H -0.775 1.147 4.714; H 0.092 2.153 3.878; O 0.871 4.826 1.170; H 0.928 5.792 1.221; H 0.175 4.648 0.502; O 1.669 -4.459 -1.586; H 1.494 -4.379 -0.615; H 1.375 -5.352 -1.822; O 1.989 -3.037 3.506; H 1.383 -3.341 4.200; H 1.665 -3.469 2.679; O -3.387 -1.037 2.016; H -4.225 -0.678 1.686; H -3.180 -1.796 1.420"}], "run_times": ["a search by a learned potential (OrbMol-v2, with a cheap continuum), with single points by B3LYP-D4 in C-PCM water in PySCF, 4 runs (3 to 19 atoms): 18 to 266 s each on 8 vCPUs (AMD EPYC).", "relaxation of the likeliest forms by B3LYP-D4 in C-PCM water, in PySCF, 4 runs (14 to 19 atoms): 145 to 499 s each on 8 vCPUs (AMD EPYC).", "a search by a learned potential (OrbMol-v2, with a cheap continuum), with single points and forces by B3LYP-D4 in C-PCM water in PySCF, 3 runs (17 to 19 atoms): 160 to 814 s each on 8 vCPUs (AMD EPYC, Intel Xeon).", "relaxation of the likeliest forms by B3LYP-D4 in C-PCM water, in PySCF, 2 runs (3 to 4 atoms): 17 to 21 s each on 4 vCPUs (AMD EPYC).", "vibrations by B3LYP-D4 in C-PCM water, in PySCF, 4 runs (3 to 11 atoms): 5 to 225 s each on 4 vCPUs (AMD EPYC, Intel Xeon).", "def2-TZVPD single points in PySCF, in four functionals in SMD water, and in ωB97M-V also in C-PCM and a vacuum, 12 runs (3 to 16 atoms): 11 to 619 s each on 4 vCPUs (AMD EPYC, Intel Xeon).", "vibrations by B3LYP-D4 in C-PCM water, in PySCF, 4 runs (13 to 16 atoms): 190 to 363 s each on 16 vCPUs (AMD EPYC, Intel Xeon).", "a search for forms with more bound waters by a learned potential (OrbMol-v2, with a cheap continuum), with single points by B3LYP-D4 in C-PCM water in PySCF, 2 runs (17 to 19 atoms): 50 to 74 s each on 8 vCPUs (AMD EPYC).", "a search of outer waters by a learned potential (OrbMol-v2, with a cheap continuum), 9 runs (40 to 52 atoms): 322 to 1,731 s each on 32 vCPUs (AMD EPYC, Intel Xeon).", "relaxation with outer waters by B3LYP-D4 in C-PCM water, in PySCF, 15 runs (40 to 52 atoms): 320 to 1,544 s each on 16 vCPUs (AMD EPYC, Intel Xeon).", "a search of outer waters by a learned potential (OrbMol-v2, with a cheap continuum), with a closed-shell stand-in for the centre, 6 runs (44 to 52 atoms): 892 to 1,665 s each on 32 vCPUs (AMD EPYC, Intel Xeon).", "def2-TZVPD single points in PySCF, in three functionals in SMD water, 4 runs (44 to 50 atoms): 698 to 1,120 s each on 16 vCPUs (AMD EPYC, Intel Xeon).", "vibrations with outer waters by B3LYP-D4 in C-PCM water, in PySCF, 9 runs (40 to 52 atoms): 1,091 to 2,531 s each on 32 vCPUs (AMD EPYC, Intel Xeon).", "def2-TZVPD single points in PySCF, in three functionals in SMD water, 3 runs (40 atoms): 1,095 to 1,129 s each on 8 vCPUs (Intel Xeon).", "def2-TZVPD single points in PySCF, in three functionals in SMD water, 2 runs (52 atoms): 705 to 738 s each on 32 vCPUs (AMD EPYC)."]}